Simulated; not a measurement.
{"formula": "K6CdPb8", "space_group": "C2/m", "property": "relaxed structure and formation energy", "method": {"name": "r²SCAN", "program": "our DFT code", "known_error": "On alloys and other crystals with few anions or none in our tests, it missed measured formation enthalpies by 0.05 eV per atom and volumes by 1.5% on average. Its competing phases and elements may have used any of our builds. Put on one zero, their energies agreed within 0.13 meV per atom in nine of ten, but about one magnetic run in fifty ended in another state."}, "notes": ["A learned potential took the relaxation's first steps, and DFT finished it. No distortion of lower symmetry was looked for, except any that an order of spins or orbitals brings, so the crystal may be unstable against one.", "The hull is built from a list of measured and predicted phases of these elements, in the same method. Most of those were relaxed by a learned potential and then loosely by DFT, which in a few left the potential's cell as it was.", "Without spin–orbit coupling, which lowers free atoms of Tl, Pb, Bi and Po, the cohesive energy is too high.", "A label such as K1 counts that element's sites, in the structure's order.", "The formation energy is relative to bcc K, hcp Cd and fcc Pb.", "Our list of phases has no other structure of this formula, so none was compared."], "caution": "Some of these results are doubtful; see the notes after them.", "values": {"formation_energy_eV_per_atom": -0.318, "energy_above_hull_meV_per_atom": 0, "cohesive_energy_eV_per_atom": 2.23, "band_gap_eV": 0.0, "states_at_fermi_level_per_eV_per_atom": 0.05, "unenhanced_sommerfeld_coefficient_mJ_per_K2_per_mol_of_atoms": 0.11, "density_g_per_cm3": 5.84, "volume_Å3_per_atom": 38.02, "magnetic_order": "none", "formation_energy_with_spin_orbit_eV_per_atom": -0.344, "band_gap_with_spin_orbit_eV": 0.0, "states_at_fermi_level_with_spin_orbit_per_eV_per_atom": 0.06, "dimensions_of_bonding": 3, "is_polar": false, "nearest_neighbours_Å": {"Pb–Pb": 3.04, "Cd–Pb": 3.1, "K–Pb": 3.46, "K–K": 3.79}, "neighbours": {"K1": "8 Pb at 3.64 to 4.06 Å, 2 Cd at 3.80 and 3.93 Å and 5 K (1 at 3.82, 2 at 4.13 and 2 at 4.30 Å)", "K2": "8 Pb at 3.76 to 4.08 Å and 4 K (1 at 3.82, 1 at 3.96 and 2 at 4.59 Å) [1 more Pb at 4.76 Å]", "K3": "8 Pb at 3.56 to 3.98 Å and 6 K at 3.96 to 4.50 Å", "K4": "9 Pb at 3.60 to 4.12 Å and 6 K at 4.14 to 4.50 Å", "K5": "9 Pb at 3.74 to 3.99 Å, 4 K (1 at 3.91, 1 at 3.92 and 2 at 4.14 Å) and 3 Cd (1 at 4.08 and 2 at 4.19 Å)", "K6": "4 K (1 at 3.79, 1 at 3.92 and 2 at 4.14 Å) and 11 Pb at 3.81 to 4.09 Å", "K7": "8 Pb at 3.61 to 4.50 Å and 4 K (1 at 3.85, 1 at 4.25 and 2 at 4.59 Å) [1 more Pb at 4.70 Å]", "K8": "7 Pb at 3.46 to 4.04 Å, 5 K at 3.85 to 4.30 Å and 2 Cd at 3.87 Å", "K9": "5 K at 3.79 to 4.42 Å, 9 Pb at 3.85 to 3.94 Å and 2 Cd at 4.15 Å", "Cd1 and Cd2": "6 Pb at 3.10 to 3.18 Å and 6 K at 3.80 to 4.19 Å", "Pb1": "3 Pb (1 at 3.05 and 2 at 3.26 Å), 1 Cd at 3.11 Å and 6 K at 3.67 to 4.08 Å [1 more K at 4.76 Å]", "Pb2": "3 Pb (1 at 3.04 and 2 at 3.23 Å), 1 Cd at 3.10 Å and 6 K at 3.64 to 4.06 Å [2 more Pb at 3.84 Å]", "Pb3": "3 Pb at 3.05 Å and 7 K at 3.56 to 4.12 Å", "Pb4 and Pb9": "5 Pb (3 at 3.04 to 3.30 and 2 at 3.72 to 3.82 Å), 1 Cd at 3.10 to 3.14 Å and 6 K at 3.67 to 4.09 Å", "Pb5": "3 Pb (1 at 3.05 and 2 at 3.13 Å) and 7 K at 3.60 to 4.08 Å", "Pb6": "3 Pb (1 at 3.05 and 2 at 3.13 Å) and 6 K at 3.46 to 4.06 Å [1 more K at 4.50 Å]", "Pb7": "2 Cd at 3.13 and 3.18 Å, 4 Pb at 3.18 to 3.61 Å and 6 K at 3.68 to 4.06 Å [icosahedron]", "Pb8": "5 Pb (3 at 3.13 to 3.21 and 2 at 3.81 to 3.84 Å) and 7 K at 3.81 to 3.98 Å"}, "lowest_mixture_of_other_formulas": [{"formula": "KPb", "space_group": "I4_1/acd", "share_of_atoms": 0.568, "formation_energy_eV_per_atom": -0.368, "structure_is_from": "the Materials Project"}, {"formula": "K4Pb9", "space_group": "P2_1/m", "share_of_atoms": 0.36, "formation_energy_eV_per_atom": -0.271, "structure_is_from": "the Materials Project"}, {"formula": "KCd13", "space_group": "Fm-3c", "share_of_atoms": 0.072, "formation_energy_eV_per_atom": -0.087, "structure_is_from": "the Materials Project"}], "energy_above_that_mixture_meV_per_atom": -5}, "structure": {"cell": {"a": 29.041, "b": 7.019, "c": 18.799, "beta": 116.75}, "sites": [["K", "4i", 0.0147, 0, 0.2184], ["K", "4i", 0.0746, 0, 0.4458], ["K", "4i", 0.2263, 0, 0.5276], ["K", "4i", 0.2486, 0, 0.3093], ["K", "4i", 0.2889, 0, 0.0038], ["K", "4i", 0.3125, 0, 0.814], ["K", "4i", 0.4105, 0, 0.388], ["K", "4i", 0.423, 0, 0.1926], ["K", "4i", 0.4552, 0, 0.8688], ["Cd", "2a", 0, 0, 0], ["Cd", "4i", 0.1317, 0, 0.8877], ["Pb", "4i", 0.08, 0, 0.7026], ["Pb", "4i", 0.1095, 0, 0.1417], ["Pb", "4i", 0.1707, 0, 0.6623], ["Pb", "4i", 0.1873, 0, 0.0745], ["Pb", "4i", 0.346, 0, 0.5136], ["Pb", "4i", 0.4508, 0, 0.6599], ["Pb", "8j", 0.0851, 0.2429, 0.983], ["Pb", "8j", 0.1402, 0.2711, 0.3353], ["Pb", "8j", 0.186, 0.2349, 0.8079]], "relaxed_in": "r²SCAN", "before_relaxation": {"source": "a calculated one from the Materials Project", "space_group": "C2/m", "cell": {"a": 29.412, "b": 7.014, "c": 19.013, "beta": 116.84}, "sites": [["K", "4i", 0.0137, 0, 0.2185], ["K", "4i", 0.0716, 0, 0.4464], ["K", "4i", 0.226, 0, 0.5266], ["K", "4i", 0.2498, 0, 0.311], ["K", "4i", 0.2891, 0, 0.0025], ["K", "4i", 0.3123, 0, 0.8121], ["K", "4i", 0.4138, 0, 0.3919], ["K", "4i", 0.4229, 0, 0.194], ["K", "4i", 0.4555, 0, 0.8689], ["Cd", "2a", 0, 0, 0], ["Cd", "4i", 0.1336, 0, 0.8874], ["Pb", "4i", 0.0804, 0, 0.7018], ["Pb", "4i", 0.1104, 0, 0.1436], ["Pb", "4i", 0.17, 0, 0.6606], ["Pb", "4i", 0.1888, 0, 0.0768], ["Pb", "4i", 0.3464, 0, 0.5143], ["Pb", "4i", 0.4513, 0, 0.6583], ["Pb", "8j", 0.0864, 0.244, 0.9842], ["Pb", "8j", 0.1387, 0.2647, 0.3348], ["Pb", "8j", 0.1867, 0.2421, 0.806]]}}, "notes_on_the_results": {"notes": ["The values with spin–orbit coupling rest on a further run, with no atom moved. All the others leave it out. In our tests on six compounds, our DFT code and VASP differed by 0.01 eV per atom on average in the coupling's effect on the formation energy. The coupling's change in the states at the Fermi level is only rough, above all near a band's edge, since its tetrahedra aren't corrected for the bands' curvature.", "The states at the Fermi level are averaged over about 0.1 eV. Its bands overlap so little that this average may be what gives it most of them, so they and the Sommerfeld coefficient are only rough.", "The relaxed crystal is itself among the listed phases, one from the Materials Project, and the Materials Project or the COD lists a sample in its space group.", "No moments survive from a start with parallel spins.", "Any gap is under 0.05 eV, as the valence and conduction bands touch or nearly do.", "With spin–orbit coupling any gap is at most 0.02 eV.", "Its bands, in r²SCAN, touch or overlap only slightly, and that functional can close a real gap."]}, "run_times": {"relaxation_and_ground_state": ["The learned potential PET-MAD, first guess at the structure, which DFT may not use (45 atoms): 11 s on 4 vCPUs (AMD EPYC).", "Our DFT code, r²SCAN single point, 3 runs (45 atoms): from 24 s (12 k-points, spin-polarised) to 81 s (24 k-points, spin-polarised, light settings) on 16 vCPUs, summing to 2.7 min.", "Our DFT code, r²SCAN relaxation, 2 runs (45 atoms): 2.6 min (60 k-points, 6 steps) and 3.9 min (36 k-points, 8 steps) on 16 vCPUs (Intel Xeon).", "Our DFT code, r²SCAN single point with band energies, 2 runs (45 atoms, 36 k-points): 57 s (bands at 63 k-points) and 2.1 min (bands at 29 k-points) on 16 vCPUs.", "Our DFT code, r²SCAN single point with density of states (45 atoms, 16 k-points, 128-point k-mesh for the density of states): 4.3 min on 16 vCPUs (Intel Xeon).", "Our DFT code, r²SCAN+SOC single point with density of states (45 atoms, 16 k-points, 128-point k-mesh for the density of states): 44 min on 16 vCPUs (AMD EPYC).", "Our DFT code, r²SCAN+SOC single point with band energies (45 atoms, 16 k-points, bands at 8 k-points): 2.4 min on 16 vCPUs (Intel Xeon).", "Together these used 17 vCPU-hours."]}}